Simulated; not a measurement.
{"formula": "Mn3Ir", "space_group": "Pm-3m", "property": "relaxed structure and ground state", "method": {"name": "PBE+D3", "program": "dft", "in_general": "The crystal is relaxed with density functional theory in a plane-wave PAW code, using PBE+D3, with spin. That is PBE, a GGA functional, with the D3(BJ) correction for dispersion forces. DFT starts from a learned potential's guess (PET-MAD or PET-OMat) where that lies near the starting structure, and from the starting structure too where the guess goes far. A few collinear magnetic orders are tried wherever a moment survives, and the relaxation keeps the starting symmetry unless such an order lowers it. All this is at 0 K, for perfectly ordered crystals, without zero-point energy, spin–orbit coupling or a Hubbard U."}, "caution": "Some of these results are doubtful; see the notes after them.", "structure": {"cell": {"a": 3.648}, "sites": [["Mn", "3c", 0, 0.5, 0.5], ["Ir", "1a", 0, 0, 0]], "relaxed_in": "PBE+D3", "starting_structure": "a calculated one from the Alexandria database", "before_relaxation": {"space_group": "Pm-3m", "cell": {"a": 3.694}, "sites": [["Mn", "3c", 0, 0.5, 0.5], ["Ir", "1a", 0, 0, 0]]}}, "values": {"volume_Å3_per_atom": 12.14, "density_g_per_cm3": 12.21, "formation_energy_eV_per_atom": -0.2, "band_gap_eV": 0.0, "magnetic_order": "ferrimagnetic", "net_spin_moment_μB_per_formula_unit": 1.31, "largest_atomic_spin_moment_μB": 2.51}, "notes_on_the_results": {"notes": ["Relaxed Mn₃Ir: space group Pm-3m, 4 atoms in the primitive cell, 12.14 Å³ per atom, 12.21 g/cm³", "Neighbours: Mn has 8 Mn at 2.58 Å and 4 Ir at 2.58 Å [cuboctahedron]. Ir has 12 Mn at 2.58 Å [cuboctahedron]. The shortest Ir–Ir distance is 3.65 Å.", "Formation energy: −0.200 eV per atom, from antiferromagnetic γ-Mn (space group I4/mmm, not its usual form) and fcc Ir (space group Fm-3m).", "Magnetism: ferrimagnetic, with a net moment of 1.31 μB per formula unit (μ₀M = 0.315 T). Spins are opposed in 2/3 of the Mn–Mn pairs at 2.58 Å and in none at 3.65 Å. The moments within atomic spheres, whose radii are about 0.4 of each atom's shortest bond and so grow with it, are Mn 1.88 and −2.51 μB.", "This is the lowest state found from 19 collinear starts. On one structure close to the final one, rougher runs with fewer k-points give the states these energies in meV per Mn, by the share of Mn–Mn pairs that are opposed: this order (2/3 at 2.58 Å and none at 3.65 Å), −199; 2/3 at 2.58 Å and 1/3 at 3.65 Å, −94; half at 2.58 Å and all at 3.65 Å (1.6 μB on Mn), −73; half at 2.58 Å and 2/3 at 3.65 Å, −37; parallel (0.6 μB on Mn), 0. With each relaxed and with the full k-points, this state lies 163 meV per Mn below parallel spins. The list leaves out further states, from −36 up.", "By our own fit to the orders' energies, the couplings compete. So a non-collinear order, which this search leaves out, is likely to be lower.", "This order strains the crystal by up to 0.2%, which is averaged out in the structure above.", "Band gap (PBE+D3): none, so it is a metal. The density of states at the Fermi level, averaged over about 0.1 eV, is 0.83 per eV per atom. Its spin polarisation is 20%, in favour of the minority spin."], "on_the_method": {"caveats": ["Its ground state is ferrimagnetic by opposed spins, unequal in size or number, on sites that are all alike in the starting structure."]}}, "run_times": {"this_calculation": ["PBE+D3 single point, 22 runs: from 4 s (4 atoms, 256 k-points, spin-polarised) to 59 s (8 atoms, 432 k-points, spin-polarised, light settings) on 4 vCPUs, summing to 5.1 min.", "PBE+D3 relaxation, 9 runs (spin-polarised): from 6 s (4 atoms, 686 k-points, 4 steps) to 21 s (8 atoms, 384 k-points, 7 steps) on 4 vCPUs (AMD EPYC), summing to 99 s.", "PBE+D3 relaxation, 3 runs (spin-polarised): from 10 s (4 atoms, 4,312 k-points, 4 steps) to 21 s (8 atoms, 432 k-points, 8 steps) on 16 vCPUs, summing to 43 s.", "PBE+D3 single point, 4 runs (4 atoms, spin-polarised): from 4 s to 24 s (both of those: 686 k-points, light settings) on 4 vCPUs (AMD EPYC), summing to 50 s.", "PBE+D3 single point with band energies (4 atoms, 4,312 k-points, bands at 382 k-points, spin-polarised): 18 s on 4 vCPUs (AMD EPYC).", "s-dftd3, D3 dispersion energies at several volumes (4 atoms): 1 s on 4 vCPUs (AMD EPYC).", "Together these used 43 vCPU-minutes."]}}